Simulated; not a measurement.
{"formula": "ScHf2Al3", "space_group": "Imma", "property": "Bader charges", "method": {"name": "r²SCAN, with Bader's analysis of the density", "program": "our DFT code", "known_error": "In our tests on over 100 crystals, our DFT code's and VASP's mean charges of an element differed by 0.01 e in the median, and by about 0.3 e at most, in perchlorates, where our DFT code's match a calculation with all the electrons."}, "notes": ["Sites are numbered by element in the order of the structure's list, and are given only where an element's atoms differ by 0.05 e or more.", "A Bader charge is not an oxidation state: in a salt it's usually smaller, and in an alloy it also counts how the atoms share the space.", "Our own script averages the atoms' charges, and gives any maximum of the density on a bond between two like atoms of a non-metal or metalloid to those atoms.", "Electrons between the atoms, as in an electride, count as an atom's unless the density has a maximum there.", "The values leave out spin–orbit coupling."], "caution": "The crystal's structure or ground state is in some doubt; see the notes after the results.", "structure": {"cell": {"a": 4.253, "b": 8.323, "c": 12.745}, "sites": [["Sc", "4e", 0, 0.25, 0.1672], ["Hf", "4e", 0, 0.25, 0.5006], ["Hf", "4e", 0, 0.25, 0.8329], ["Al", "4a", 0, 0, 0], ["Al", "8h", 0, 0.003, 0.6649]], "relaxed_in": "r²SCAN", "starting_structure": "a calculated one from the Alexandria database"}, "values": {"mean_charges_e": {"Sc": 1.25, "Hf": 0.6, "Al": -0.82}, "charges_of_unlike_sites_e": {"Hf1": 0.57, "Hf2": 0.63, "Al1": -0.73, "Al2": -0.86}, "mean_basin_volumes_Å3": {"Sc": 12.4, "Hf": 18.4, "Al": 21.2}}, "ground_state": {"method": "r²SCAN", "program": "our DFT code", "energy_above_hull_meV_per_atom": 71, "magnetic_order": "ferromagnetic"}, "notes_on_the_results": {"notes": ["The remaining notes are on the crystal's structure and ground state.", "DFT often gives a metal weak moments that the real one lacks, so this one's may not be real."]}, "run_times": {"this_property": ["Our DFT code, r²SCAN single point with Bader charges (12 atoms, 400 k-points, spin-polarised): 46 s on 16 vCPUs (AMD EPYC)."]}}